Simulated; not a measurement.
{"formula": "C5H5AgO4", "space_group": "C2/c", "property": "band gap under pressure", "method": {"name": "r²SCAN+rVV10, from cells of slightly less and more volume with the shape and atoms relaxed, at 0 K", "program": "dft", "known_error": "In our tests of r²SCAN on nine mostly stiff crystals without moments, the gap's dE/d ln V was on average 1.0 eV from the measured one and its dE/dP 7 meV per GPa, though a soft crystal's error per GPa can be many times that."}, "notes": ["Its molecules, chains or layers are only weakly bound to one another, so the modulus, and any slope per GPa, is rough.", "The remaining notes are on the crystal's structure and ground state.", "r²SCAN+rVV10 puts Cu's and Ag's filled d levels too high, so such a compound's gap is typically 0.6 to 1.1 eV too narrow, and can close."], "caution": "Some of these results are doubtful; see the notes after them.", "structure": {"cell": {"a": 23.092, "b": 5.409, "c": 9.851, "beta": 104.58}, "sites": [["Ag", "8f", 0.0186, 0.2044, 0.4427], ["H", "8f", 0.0821, 0.4076, 0.2383], ["H", "8f", 0.1651, 0.4587, 0.982], ["H", "8f", 0.1878, 0.39, 0.3436], ["H", "8f", 0.1946, 0.06, 0.9118], ["H", "8f", 0.2444, 0.2377, 0.8403], ["C", "8f", 0.065, 0.2557, 0.8433], ["C", "8f", 0.1038, 0.4169, 0.7744], ["C", "8f", 0.1667, 0.4443, 0.8728], ["C", "8f", 0.1622, 0.1384, 0.6954], ["C", "8f", 0.1976, 0.2103, 0.8399], ["O", "8f", 0.0361, 0.3662, 0.9186], ["O", "8f", 0.0667, 0.0276, 0.8245], ["O", "8f", 0.1137, 0.2879, 0.654], ["O", "8f", 0.1723, -0.0216, 0.6194]], "relaxed_in": "r²SCAN+rVV10", "starting_structure": "a measured one from the Crystallography Open Database"}, "values": {"gap_slope_with_pressure_meV_per_GPa": -1.8, "gap_slope_with_log_volume_eV": 0.02, "least_direct_gap_slope_with_log_volume_eV": 1.53, "hydrostatic_bulk_modulus_GPa": 12.7}, "ground_state": {"method": "r²SCAN+rVV10", "program": "dft", "energy_above_hull_meV_per_atom": 204, "band_gap_eV": 3.11, "magnetic_order": "none"}, "notes_on_the_results": {"notes": ["With 2% less and more volume (steps of 0.02 in ln V), and the shape and atoms relaxed, the pressure changes by +0.27 and −0.24 GPa, which is a bulk modulus of 12.7 GPa. Each 1% of volume changes a by 0.29%, b by 0.26% and c by 0.39%, and the angles too.", "The r²SCAN+rVV10 gap changes by +1 meV when squeezed and by +2 meV when stretched, so dE/d ln V is 0.02 eV and dE/dP is −1.8 meV per GPa. The two sides differ, so that slope is rough.", "The least direct gap changes by −28 meV when squeezed and by +33 meV when stretched, so its dE/d ln V is 1.53 eV and its dE/dP is −120.1 meV per GPa.", "A slope of under 1 eV in the volume is within the method's error, so even its sign is unsure.", "The remaining notes are on the crystal's structure and ground state.", "Its volume ends 7% smaller than in the measured structure from which it began. The calculation leaves out thermal and zero-point expansion."]}, "run_times": {"this_property": ["r²SCAN+rVV10 relaxation in a fixed cell, 9 runs (60 atoms, 80 k-points): from 58 s (4 steps) to 3.9 min (11 steps) on 16 vCPUs (Intel Xeon), summing to 17 min.", "r²SCAN+rVV10 single point with band energies, 3 runs (60 atoms, 25 k-points, bands at 27 k-points): 22 to 60 s each on 16 vCPUs (Intel Xeon), summing to 1.8 min.", "Together these used 4.9 vCPU-hours."]}}